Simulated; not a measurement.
{"formula": "V3Si", "space_group": "Pm-3n", "property": "core-level shift in X-ray photoemission", "of": {"line": "V 2p", "reference": "vanadium, in space group 229"}, "method": {"name": "r²SCAN without spin–orbit coupling, with a core electron lifted to the Fermi level on one atom in a supercell of 32 atoms, and the valence electrons relaxed (ΔSCF). Our own script subtracts the reference crystal's result", "program": "VASP 6.6.1", "known_error": "Our only tests on magnets were ten lines of Fe, Co, Ni, NiO, Co₃Sn₂S₂, CuBi₂O₄ and VN (to which r²SCAN gives moments), of which divalent Cu's lay 1.5 eV below the measured one, and the others from 0.7 below to 0.4 above, while in ionic oxides without moments most lines were about 1 eV too high."}, "notes": ["A positive shift is a higher binding energy than the reference's. The initial-state part is from the level's depth in the ground state, and the screening part is positive where the hole is screened less well than in the reference. Satellites, vibrations and surfaces are left out.", "The level's depth is from the crystal's own cell, and the screening part from two runs of the supercell with the same settings, with the hole and without. There the hole's atom is a species of its own, and the others may have softer PAW files.", "The reference was calculated at its measured structure."], "caution": "The crystal's structure or ground state is in some doubt; see the notes after the results.", "structure": {"cell": {"a": 4.677}, "sites": [["V", "6c", 0.25, 0, 0.5], ["Si", "2a", 0, 0, 0]], "relaxed_in": "r²SCAN", "starting_structure": "a measured one from the Crystallography Open Database"}, "values": {"binding_energy_from_the_fermi_level_eV": 512.1, "binding_energy_shift_eV": 0.0, "initial_state_part_eV": -0.07, "screening_part_eV": 0.07, "counted_from": "the Fermi level", "reference_counted_from": "the Fermi level"}, "ground_state": {"method": "r²SCAN", "program": "our DFT code", "energy_above_hull_meV_per_atom": 0, "magnetic_order": "ferromagnetic", "kind_of_order_is_decided_in_this_method": false}, "notes_on_the_results": {"notes": ["The spins were started in the crystal's ferromagnetic order. The reference, vanadium, is calculated with no moments allowed, so any shift includes what the moments themselves do.", "The remaining notes are on the crystal's structure and ground state.", "The magnetic order is undecided, since the lowest states are too close to rank with confidence. DFT often gives a metal weak moments that the real one lacks, so this one's may not be real."]}, "run_times": {"this_property": ["VASP, r²SCAN ground state with its core levels, 2 runs: 14 s (1 atom, 25×25×25 k-mesh) and 69 s (8 atoms, 864 k-points, spin-polarised) on 16 vCPUs (AMD EPYC).", "VASP, r²SCAN ΔSCF core-level binding energy from a ground state and a core-hole run, 2 runs (4×4×4 k-mesh): 2.9 min (27 atoms) and 15 min (32 atoms, spin-polarised) on 16 vCPUs.", "Together these used 5.1 vCPU-hours.", "Its runs, timed or not, include those on its reference."]}}